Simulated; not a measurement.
{"formula": "As2Se3", "space_group": "Pnma", "property": "phonon spectrum", "method": {"name": "harmonic phonons by finite displacements in r²SCAN+rVV10", "program": "Our DFT code for the forces and phonopy 4.13 for the interpolation, with our own scripts for the force constants and sums", "known_error": "In our tests of r²SCAN, 11 of 136 crystals with a measured structure had an imaginary mode, and in 7 crystals whose lowest mode was at 20i to 73i cm⁻¹, VASP's lay within 9 cm⁻¹ of it."}, "notes": ["Those differ slightly, which adds to the error of any difference between the runs, and can by itself fail a check.", "The force constants are from frozen waves at 8 distinct wavevectors, on a superlattice that is at least 7 Å across.", "The LO–TO splitting is from Born charges and ε∞ found by perturbation theory in our DFT code with r²SCAN.", "The optical frequencies at Γ are without the shift of the longitudinal modes.", "The zone's boundary is listed only where a wave doubles the cell.", "The dispersion's lines are in the reciprocal axes of the conventional cell, and run from Γ up to the wave that doubles the primitive cell. A point with * is interpolated, which is least sure for the lowest branches, and can make a real mode imaginary. At ζ = 0 the longitudinal modes have their shift for that direction. On a superlattice under 10 Å across, a low mode with * can be off by half or more, as one was in our test of HfVGe.", "A negative frequency is an imaginary one.", "Wavevectors q are in the reciprocal axes of the conventional cell."], "caution": "Some of these results are doubtful; see the notes after them.", "values": {"has_imaginary_modes": true, "most_imaginary_frequency_cm-1": -32, "most_imaginary_at": "q = (0, 1/2, 0)", "highest_frequency_cm-1": 281, "optical_frequencies_at_gamma_cm-1": [11, 32, 36, 38, 42, 47, 48, 49, 51, 52, 56, 58, 62, 72, 74, 79, 85, 91, 92, 96, 97, 98, 99, 103, 104, 114, 114, 116, 119, 124, 125, 125, 126, 137, 137, 146, 150, 176, 177, 179, 180, 191, 192, 194, 195, 236, 238, 240, 241, 249, 252, 256, 257, 263, 264, 279, 280], "highest_longitudinal_frequency_at_gamma_cm-1": 281, "frequencies_at_zone_boundary_cm-1": {"q = (0, 1/2, 0)": [-32, -32, -29, -29, 63, 63, 70, 70, 78, 78, 79, 79, 81, 81, 82, 82, 85, 85, 87, 87, 93, 93, 97, 97, 110, 110, 116, 116, 127, 127, 131, 131, 140, 140, 141, 141, 150, 150, 150, 150, 164, 164, 170, 170, 187, 187, 188, 188, 210, 210, 216, 216, 240, 240, 241, 241, 259, 259, 260, 260], "q = (0, 1/2, 1/2)": [-32, -32, -27, -27, 67, 67, 69, 69, 74, 74, 76, 76, 80, 80, 84, 84, 90, 90, 90, 90, 94, 94, 96, 96, 110, 110, 114, 114, 127, 127, 132, 132, 140, 140, 140, 140, 149, 149, 151, 151, 165, 165, 168, 168, 186, 186, 191, 191, 211, 211, 212, 212, 241, 241, 241, 241, 259, 259, 259, 259], "q = (1/2, 1/2, 0)": [-31, -31, -31, -31, 66, 66, 66, 66, 76, 76, 76, 76, 83, 83, 83, 83, 86, 86, 86, 86, 95, 95, 95, 95, 113, 113, 113, 113, 129, 129, 129, 129, 140, 140, 140, 140, 150, 150, 150, 150, 166, 166, 166, 166, 187, 187, 187, 187, 213, 213, 213, 213, 241, 241, 241, 241, 260, 260, 260, 260], "q = (1/2, 1/2, 1/2)": [-29, -29, -29, -29, 68, 68, 68, 68, 74, 74, 74, 74, 83, 83, 83, 83, 91, 91, 91, 91, 93, 93, 93, 93, 112, 112, 112, 112, 130, 130, 130, 130, 140, 140, 140, 140, 150, 150, 150, 150, 167, 167, 167, 167, 188, 188, 188, 188, 212, 212, 212, 212, 241, 241, 241, 241, 259, 259, 259, 259], "q = (1/2, 0, 0)": [8, 8, 22, 22, 28, 28, 38, 38, 48, 48, 49, 49, 57, 57, 58, 58, 72, 72, 83, 83, 91, 91, 96, 96, 98, 98, 104, 104, 115, 115, 117, 117, 124, 124, 125, 125, 137, 137, 148, 148, 177, 177, 179, 179, 192, 192, 197, 197, 237, 237, 241, 241, 250, 250, 256, 256, 263, 263, 280, 280], "q = (1/2, 0, 1/2)": [18, 18, 19, 19, 30, 30, 39, 39, 42, 42, 48, 48, 52, 52, 63, 63, 72, 72, 88, 88, 92, 92, 96, 96, 103, 103, 105, 105, 115, 115, 116, 116, 123, 123, 126, 126, 137, 137, 150, 150, 178, 178, 178, 178, 194, 194, 207, 207, 238, 238, 242, 242, 252, 252, 254, 254, 267, 267, 277, 277], "q = (0, 0, 1/2)": [19, 19, 19, 19, 27, 27, 41, 41, 43, 43, 46, 46, 53, 53, 65, 65, 72, 72, 84, 84, 92, 92, 99, 99, 102, 102, 105, 105, 115, 115, 116, 116, 123, 123, 126, 126, 137, 137, 150, 150, 177, 177, 178, 178, 194, 194, 210, 210, 237, 237, 244, 244, 251, 251, 256, 256, 267, 267, 277, 277]}, "dispersion_cm-1": {"(ζ, 0, 0)": {"ζ = 0": [0, 0, 0, 11, 32, 36, 38, 42, 47, 48, 49, 51, 52, 56, 58, 63, 72, 74, 80, 85, 91, 92, 96, 97, 98, 99, 103, 104, 114, 114, 115, 119, 124, 125, 125, 126, 137, 137, 146, 151, 176, 177, 179, 180, 192, 194, 195, 197, 237, 238, 241, 241, 249, 252, 256, 257, 263, 264, 280, 281], "ζ = 1/4*": [4, 10, 12, 16, 30, 36, 37, 41, 48, 48, 48, 49, 55, 56, 57, 61, 72, 73, 81, 84, 91, 91, 96, 97, 97, 99, 104, 104, 114, 115, 115, 119, 124, 125, 125, 126, 137, 137, 147, 150, 176, 177, 179, 180, 192, 193, 196, 197, 237, 238, 241, 241, 249, 251, 256, 257, 263, 264, 280, 281], "ζ = 1/2": [8, 8, 22, 22, 28, 28, 38, 38, 48, 48, 49, 49, 57, 57, 58, 58, 72, 72, 83, 83, 91, 91, 96, 96, 98, 98, 104, 104, 115, 115, 117, 117, 124, 124, 125, 125, 137, 137, 148, 148, 177, 177, 179, 179, 192, 192, 197, 197, 237, 237, 241, 241, 250, 250, 256, 256, 263, 263, 280, 280]}, "(0, ζ, 0)": {"ζ = 0": [0, 0, 0, 11, 32, 38, 42, 47, 48, 49, 51, 52, 56, 58, 61, 62, 72, 74, 79, 85, 91, 96, 97, 98, 99, 103, 104, 114, 114, 115, 119, 124, 125, 125, 125, 137, 137, 146, 150, 152, 176, 179, 180, 191, 192, 194, 195, 216, 236, 238, 241, 241, 249, 252, 256, 257, 263, 264, 279, 280], "ζ = 1/4*": [27, 32, 35, 37, 38, 44, 53, 58, 59, 66, 77, 77, 83, 83, 85, 85, 86, 86, 94, 94, 94, 98, 100, 100, 103, 107, 112, 114, 122, 126, 133, 134, 136, 136, 137, 138, 149, 150, 163, 164, 166, 166, 169, 171, 195, 195, 197, 210, 214, 215, 227, 228, 238, 238, 248, 249, 257, 259, 266, 266], "ζ = 1/2": [-32, -32, -29, -29, 63, 63, 70, 70, 78, 78, 79, 79, 81, 81, 82, 82, 85, 85, 87, 87, 93, 93, 97, 97, 110, 110, 116, 116, 127, 127, 131, 131, 140, 140, 141, 141, 150, 150, 150, 150, 164, 164, 170, 170, 187, 187, 188, 188, 210, 210, 216, 216, 240, 240, 241, 241, 259, 259, 260, 260]}, "(0, 0, ζ)": {"ζ = 0": [0, 0, 0, 11, 32, 36, 42, 42, 47, 48, 49, 51, 52, 56, 58, 62, 72, 74, 79, 91, 92, 92, 96, 97, 98, 103, 103, 104, 114, 114, 115, 119, 124, 125, 125, 126, 137, 137, 149, 150, 176, 177, 179, 180, 191, 194, 195, 216, 236, 241, 241, 245, 249, 255, 256, 257, 263, 264, 279, 280], "ζ = 1/4*": [13, 14, 15, 16, 26, 34, 38, 39, 42, 46, 50, 52, 54, 56, 62, 64, 69, 71, 82, 90, 91, 92, 97, 98, 100, 102, 105, 105, 114, 114, 115, 119, 123, 124, 125, 126, 137, 137, 149, 150, 177, 177, 179, 179, 193, 194, 200, 215, 236, 240, 242, 245, 249, 254, 255, 257, 265, 265, 278, 279], "ζ = 1/2": [19, 19, 19, 19, 27, 27, 41, 41, 43, 43, 46, 46, 53, 53, 65, 65, 72, 72, 84, 84, 92, 92, 99, 99, 102, 102, 105, 105, 115, 115, 116, 116, 123, 123, 126, 126, 137, 137, 150, 150, 177, 177, 178, 178, 194, 194, 210, 210, 237, 237, 244, 244, 251, 251, 256, 256, 267, 267, 277, 277]}}, "density_of_states": {"bin_width_cm-1": 20, "percent_of_modes": [2, 5, 5, 11, 14, 9, 11, 8, 6, 7, 4, 4, 9, 4, 0], "percent_imaginary": 1.8}, "mean_frequency_cm-1": null, "zero_point_energy_meV_per_atom": null, "vibrational_entropy_J_per_K_mol_atoms": null, "isochoric_heat_capacity_J_per_K_mol_atoms": null}, "structure": {"cell": {"a": 11.735, "b": 3.711, "c": 11.447}, "sites": [["As", "4c", 0.0521, 0.25, 0.1738], ["As", "4c", 0.3696, 0.25, 0.9599], ["Se", "4c", 0.0564, 0.25, 0.6239], ["Se", "4c", 0.2081, 0.25, 0.313], ["Se", "4c", 0.3675, 0.25, 0.5557]], "relaxed_in": "r²SCAN+rVV10", "starting_structure": "a calculated one from the Open Quantum Materials Database"}, "ground_state": {"method": "r²SCAN+rVV10", "program": "our DFT code", "energy_above_hull_meV_per_atom": 34, "magnetic_order": "none"}, "notes_on_the_results": {"notes": ["There are imaginary modes at 4 of the 8 wavevectors that were calculated. The lowest calculated mode is 32i cm⁻¹ at q = (0, 1/2, 0). It has 91% of its kinetic energy on As, and moves the atoms mostly along c. As moves furthest. So the crystal would distort at 0 K, unless zero-point motion prevents it. Heat can make such a structure stable, which harmonic phonons can't show.", "The sums over the modes don't count as values, since they need every mode to be real. With every imaginary mode, which is 1.8% of all, taken as a real one of the same size, the sums over the zone give a mean frequency of 135 cm⁻¹, a zero-point energy of 25.1 meV per atom, and at 298 K an entropy of 40.7 and a heat capacity of 23.9 J/(K·mol of atoms).", "The remaining notes are on the crystal's structure and ground state.", "The crystal lies 34 meV per atom above another structure of this formula, a measured one (COD 9011471) in space group P2_1/c, whose strongest bonds, judged by their lengths, form layers.", "At its size, the gap in r²SCAN+rVV10 is typically 20 to 40% too narrow, by our tests, and can be under half the real one."]}, "run_times": {"this_property": ["Our DFT code, r²SCAN+rVV10 single point, 83 runs: from 33 s (20 atoms, 128 k-points) to 3.1 min (40 atoms, 64 k-points) on 16 vCPUs (AMD EPYC), summing to 2.4 h.", "Our DFT code, r²SCAN DFPT permittivity and Born charges with their ground state (20 atoms, 48 k-points, 400-point k-mesh for the field's response in a reduced basis): 22 min on 16 vCPUs (AMD EPYC).", "Our DFT code, r²SCAN DFPT permittivity and Born charges with their ground state (20 atoms, 180 k-points, further k-points of its own for the field's response): 6.8 min on 16 vCPUs (AMD EPYC).", "phonopy, phonon spectrum and thermal properties from given force constants (20 atoms): 3 s on 4 vCPUs (AMD EPYC).", "phonopy, phonon density of states from given force constants (20 atoms): 2 s on 4 vCPUs (AMD EPYC).", "phonopy, phonon dispersion from given force constants (20 atoms): 1 s on 4 vCPUs (AMD EPYC).", "Together these used 46 vCPU-hours."]}}